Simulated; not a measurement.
{"film": "amorphous InGaZnO₄", "defect": "an oxygen vacancy", "method": "Plane-wave PAW DFT in VASP 6.6.1, with the potentials In_d, Ga_d_GW, Zn, O and H, at 450 eV, in a periodic amorphous cell of about 72 metal atoms, made self-consistent at the one k-point (¼, ¼, ¼). Each run begins with a rough one in PBEsol, which in a charged cell gives a BRMIX warning, as it starts from neutral atoms. Every run is a single point at a structure that r²SCAN relaxed in our DFT code, in a cell that a learned potential had quenched. A defect's structure is a minimum from a search about one site. It needn't be the lowest there, nor its charge the stable one. The cell has one defect for about 100 O, and a uniform background cancels any charge. Its O are matched to the perfect film's by the least movement, which also names any vacant site, and a distance from the defect is from the nearest of that site and its H. r²SCAN and LAK are meta-GGAs, and HSE06 is a screened hybrid. A shift is a core electron's binding energy, as XPS sees it, less its element's mean in the perfect cell. An initial-state shift has no hole, and is that of the depth of r²SCAN's 1s level, for the metals too. A shift with the hole comes from the cost in total energy of taking an electron from one atom's O 1s, In 3d, Ga 2p or Zn 2p shell and out of the cell, while the valence electrons relax, without spin, and the atoms and the other core electrons are held. That cost less the 1s level's depth is set against its mean over eight O, or two atoms of that metal, drawn at random from the perfect cell, and the difference is added to the initial-state shift. A defect's cell is aligned with the perfect one on the levels of the half of the atoms that lie furthest from the defect. The atoms described are any hydroxyl's O, the nearest metal to any H on metal and, where electrons are trapped, the nearby metal or pair of metals whose spheres gain most s electrons in r²SCAN. Beside an H, those must also match the metals that hold the electrons in our DFT code. If that leaves no O or no metal, the most changed one is added, which is that within 4 Å whose 1s level the defect moves most, up or down. In, Ga and Zn count as bonded to O within 2.65, 2.35 and 2.5 Å, and to H within 2.45, 2.2 and 2.25, and H to O within 1.3.", "film's_making": "The film is modelled by 8 cubic, periodic and stoichiometric cells of 168 atoms, with no surface and no hydrogen of their own. A learned potential cooled each from a melt, at 10 K/ps from 1,900 to 700 K, at no pressure. r²SCAN relaxed the cells to zero pressure, though a cube keeps a shear stress of about 1 GPa, and aged them: it put a vacancy (neutral, and +2) or a proton at each O, or a hydride beside each metal atom, relaxed, undid that and relaxed again, and kept any form that was over 0.04 eV lower with no O–O or metal–metal bond. A wider search can still find lower ones. A sputtered or ALD film isn't made so, and its structure may differ.", "known_errors": "An initial-state shift can have the wrong sign beside a defect: in our first 450 or so defects, r²SCAN's hole added 0.4 to 1.0 eV at a hydroxyl, and took 0.3 to 1.0 eV from a metal with trapped electrons, 0.2 ± 0.1 from a hydride's metal and 0.1 ± 0.2 from an O beside a vacancy. Beside a charged defect that was alone, with no free carriers, the shifts would be roughly 0.2 eV higher for each positive charge and lower for each negative one, which can be 100% of them, and that isn't added. The few drawn atoms leave the zero of the shifts with a hole unsure by about 0.04 eV, or 8% of a shift of 0.5 eV. In five defects' cells, a cutoff of 600 eV or four k-points moved r²SCAN's shifts by at most 0.01 eV, or 2% of their mean size. Between gases, such shifts were within about 5% of those of PySCF with all electrons, though each metal had only two or three gases. No larger cell was tried, and no second code has repeated a film.", "lab_check": "Against hydroxyls' measured O 1s shifts in eight crystalline hydroxides and oxyhydroxides, r²SCAN's were 14% (0.16 eV) off on average, mostly too small, which passes our bar of 25%. LAK's and HSE06's were 12% off. In amorphous InGaZnO₄, ZnGa₂O₄ and ZnAl₂O₄, seven separations of O 1s from a metal's line, less the same in that metal's own oxide, were 92% (0.23 eV) off in r²SCAN, which misses that bar, though the sources themselves scatter by 0.1 to 0.3 eV. The shifts of metal–metal bonds in GaSe and InSe had the right sign and were 33% too small, but are too few for a test. No shift at a vacancy or a hydride was checked.", "series": "XPS shifts: oxygen vacancies in amorphous InGaZnO₄", "cell": {"name": "cell 3, site 109", "atoms_with_no_defect": "In24 Ga24 Zn24 O96", "side_Å": 12.92, "film's_density_g/cm³": 5.84}, "charge": "0", "metals_about_the_vacant_site_in_the_perfect_film": "InZn3", "atoms_within_4_Å_of_the_defect_or_described_below,_by_their_numbers_in_this_cell,_xyz_in_Å": "the vacant site: 0.00 0.00 0.00; Zn 69: -1.07 -0.57 -1.13; Zn 70: 1.63 0.67 0.70; In 21: -0.64 1.90 -0.12; O 81: -1.84 -1.18 0.91; Zn 50: -0.82 -0.27 2.32; O 151: 1.00 0.21 2.57; O 143: -2.23 0.96 -1.61; O 145: 1.04 2.62 1.09; O 124: -2.07 1.40 1.71; O 88: 2.77 -0.99 0.78; O 137: 2.84 0.90 -1.11; O 76: -0.32 -0.30 -3.26; O 97: -1.56 -2.46 -1.59; O 73: 0.54 -3.27 -0.15; O 156: 0.40 2.47 -2.28; Ga 37: 2.02 -2.71 0.73; In 16: -1.44 -3.18 0.46; Ga 39: 2.02 1.74 -2.55; Zn 63: -3.45 -0.19 1.49; O 159: 2.17 -2.23 -2.30; Zn 65: 0.17 -3.21 -2.23", "about_this_form": ["In r²SCAN this form's highest filled level lies over the conduction edge or within 0.3 eV of it, so in a larger cell the band may take its electrons."], "atoms": [{"line": "O 1s of atom 81", "is": "the most changed O within 4 Å", "neighbours_(and_how_many_O_each_metal_has)": "Zn at 1.97 Å (4 O), Zn at 1.98 Å (4 O), In at 2.09 Å (5 O), Zn at 2.27 Å (4 O)", "from_the_defect_Å": 2.37, "in_the_perfect_film": "Zn at 1.90 Å (4 O), Zn at 1.93 Å (5 O), In at 2.05 Å (5 O)", "moved_from_there_Å": 0.59, "initial-state_shift_in_r²SCAN_eV": -0.01, "of_which_the_change_from_the_perfect_film_eV": 0.67, "shift_with_the_hole_eV": {"r²SCAN": -0.36, "LAK": -0.41, "HSE06": -0.44}}, {"line": "In 3d of atom 21", "is": "a metal with a share of the trapped electrons", "neighbours": "O at 2.07, 2.19, 2.37, 2.37 and 2.46 Å; nearest metal Zn at 2.71 Å", "from_the_defect_Å": 2.0, "in_the_perfect_film": "O at 2.06, 2.11, 2.16, 2.22, 2.29 and 2.39 Å; nearest metal Zn at 2.94 Å", "moved_from_there_Å": 0.17, "s_electrons_gained_in_r²SCAN": 0.12, "initial-state_shift_in_r²SCAN_eV": -0.05, "of_which_the_change_from_the_perfect_film_eV": 0.46, "shift_with_the_hole_eV": {"r²SCAN": -0.78, "LAK": -0.77, "HSE06": -0.94}}], "other_atoms_within_4_Å": {"columns": "the atom (and its neighbours), its distance from the defect in Å, its initial-state shift in r²SCAN, and the change in that from the perfect film, in eV", "rows": ["Zn 69 (4 O) 1.66 0.58 0.52", "Zn 70 (4 O, was 5 O) 1.90 0.31 0.85", "Zn 50 (4 O, was 5 O) 2.48 0.08 0.22", "O 151 (GaZn2) 2.77 -0.47 0.25", "O 143 (In2GaZn) 2.91 -0.03 -0.11", "O 145 (InGaZn) 3.02 -0.67 0.02", "O 124 (InGaZn2) 3.02 -0.04 0.14", "O 88 (InGaZn2) 3.04 0.00 0.13", "O 137 (InGa2Zn) 3.18 0.37 0.06", "O 76 (In2GaZn) 3.29 -0.10 -0.50", "O 97 (InGaZn2) 3.32 0.34 -0.20", "O 73 (InGaZn) 3.32 -0.22 0.02", "O 156 (In2Ga) 3.38 -0.24 -0.09", "Ga 37 (4 O) 3.46 -0.05 0.00", "In 16 (5 O) 3.52 0.08 0.14", "Ga 39 (4 O) 3.69 -0.04 -0.01", "Zn 63 (4 O) 3.76 0.10 0.30", "O 159 (In3Zn) 3.87 -0.26 0.06", "Zn 65 (5 O) 3.91 -0.11 -0.08"]}, "initial-state_shifts_in_r²SCAN_of_the_cell's_95_O": {"mean_change_from_the_perfect_film_of_the_12_within_4_Å_eV": 0.04, "greatest_eV": {"here": 0.92, "at_the_same_sites_in_the_perfect_film": 1.0}, "number_over_+0.8_eV": {"here": 2, "at_the_same_sites_in_the_perfect_film": 2}}, "mean_seconds_for_one_hole_on_16_vCPUs,_with_the_last_two_starting_from_r²SCAN's_orbitals": {"the start in PBEsol": 244, "r²SCAN": 388, "LAK": 450, "HSE06": 2502}, "run_times": ["r²SCAN ground state, with core levels and field gradients, in VASP, 2 runs (167 to 168 atoms): 440 to 849 s each on 16 vCPUs (AMD EPYC).", "single points with a core hole in r²SCAN, then LAK, then HSE06, in VASP, 2 runs (167 atoms): 2,923 to 4,250 s each on 16 vCPUs (AMD EPYC, Intel Xeon).", "LAK ground state, with core levels and field gradients, in VASP (167 atoms): 768 s on 16 vCPUs (AMD EPYC).", "HSE06 ground state, with core levels and field gradients, in VASP (167 atoms): 2,279 s on 16 vCPUs (Intel Xeon)."]}